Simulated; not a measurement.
{"formula": "LaZnGa2Al", "space_group": "I-4m2", "property": "optical response and colour of a metal", "method": {"name": "r²SCAN", "program": "dft", "known_error": "In our tests on 21 metals, its reflectance near 633 nm missed the measured one by 4 percentage points in the median, but by 19 to 28 in copper, TiN and AuAl₂, and in an earlier test by 38 in VN."}, "notes": ["The spectrum is that of independent particles, without local fields or spin–orbit coupling. The free electrons' damping isn't calculated, but taken as 0.1 eV. The transitions between bands are smeared by 0.1 eV, and their lifetimes, which would smooth peaks and dips, are left out.", "A reflectance is a flat surface's at normal incidence, and the colour is that of its mirror reflection in daylight. They and ε are means over polarisations. The film is free-standing and has that mean ε, and the sunlight is AM1.5G. The sphere is far smaller than the wavelength, and a value for a range is a mean over photon energy. The dip is the lowest clear local minimum from 390 to 750 nm, and its place is only rough.", "r²SCAN misplaces the f levels of La, so the transitions from or to them are unreliable.", "The lowest plasmon is taken as the first energy at which ε₁ rises through zero with an ε₂ under 2, or under 5 if that zero is sharp. The strongest peak of energy loss can lie far higher. Over 8 eV ε₁ often grazes zero, so the plasmon can be many eV wide, and another zero could have counted. Its energy hasn't been tested against measurement."], "values": {"unscreened_plasma_energy_of_free_electrons_eV": 3.68, "least_unscreened_plasma_energy_over_polarisations_eV": 3.54, "polarisation_of_plasmon_and_onset": "none, as they are those of the mean ε", "lowest_plasmon_eV": 13.61, "interband_onset_eV": null, "reflectance_percent": {"450 nm": 57, "550 nm": 57, "633 nm": 56, "650 nm": 57}, "permittivity_at_633_nm": {"ε1": 1.6, "ε2": 25}, "dip_in_reflectance": {"wavelength_nm": 430, "reflectance_percent": 55}, "interband_ε2": {"0.5 eV": 62, "0.75 eV": 34, "1 eV": 36, "1.25 eV": 38, "1.5 eV": 28, "2 eV": 25, "3 eV": 22, "5 eV": 9.0}, "colour_CIELAB": {"L*": 80, "a*": -1, "b*": 0, "C*": 1}, "sunlight_absorbed_by_an_opaque_piece_percent": 40, "daylight_through_a_10_nm_film_percent": 17, "width_of_hyperbolic_range_eV": 0.0, "absorption_of_a_small_sphere_in_water_um2_per_um3": {"400 to 700 nm": 11, "700 to 1350 nm": 4.4}, "mean_interband_ε2_from_800_to_2500_nm": 37}, "structure": {"cell": {"a": 4.303, "c": 10.726}, "sites": [["La", "2a", 0, 0, 0], ["Zn", "2c", 0, 0.5, 0.25], ["Ga", "4e", 0, 0, 0.3836], ["Al", "2d", 0, 0.5, 0.75]], "relaxed_in": "r²SCAN", "starting_structure": "a calculated one from the Alexandria database"}, "ground_state": {"method": "r²SCAN", "program": "dft", "energy_above_hull_meV_per_atom": 0, "magnetic_order": "none"}, "notes_on_the_results": {"notes": ["The free electrons' plasma energy is 3.68 eV (3.7 across c and 3.5 along c). The mean ε₁ first rises through zero at 0.85 eV, but with an ε₂ of 34 that is too damped to count as a plasmon. The lowest zero that is sharp, or has little loss, is the plasmon at 13.61 eV.", "The mean ε₂ of the transitions between bands is already over 1 at 0.3 eV, the lowest energy that is looked at, so no onset is given. A clear window, in which it stays under 1 just above the plasmon, is looked for only where the plasmon lies under 5 eV.", "At 633 nm, by axis, ε is 3.0 + 24i across c and −1.1 + 28i along c. Depending on the polarisation, it reflects 55% across c and 60% along c, a contrast of 5 points.", "The absorption of a small sphere of it in water has no strong, clear peak between 0.5 and 5 eV, but rises to 57 μm² per μm³ by 5 eV. The sphere's plasmon needs ε₁ near −3.5 and a small ε₂.", "From 1.90 eV to 2.34 eV, ε₁ is negative for one polarisation and positive for another, and that is the widest of several such stretches. But to count as hyperbolic it has to be larger in size than ε₂ in both, and no such range is 0.05 eV wide. Within that stretch it comes nearest at 2.12 eV, where ε is 3.5 + 25i across c and −2.2 + 24i along c."]}, "run_times": {"this_property": ["r²SCAN single point with independent-particle optics (5 atoms, 576 k-points, 69 bands, k·p interpolation between the k-points): 49 s on 4 vCPUs (AMD EPYC)."]}}